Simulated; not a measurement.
{"material": "amorphous SiO₂/largely crystalline HfO₂ with an oxide layer of 75% W and 25% Nb", "family": "dipole layers between amorphous silica and largely crystalline hafnia", "design": {"dopant": "W", "codopant": "Nb", "share": 25}, "added_cations_1e14_per_cm2": {"Nb": 1.81, "W": 5.44}, "method": "Learned potentials made this structure. NEP89 quenched the two films, and PET-MAD relaxed them, and then, with every mass set to 25 u, melted the middle of the stack at 5000 K, held it at 3200 K for 4.5 ps, cooled it to 1400 K in 9 ps and then to 100 K, and relaxed it. r²SCAN at 500 eV (PAW, Γ point, dipole correction) then relaxed it for up to 12 steps, towards 0.12 eV/Å. Atoms tagged 0 stayed where the potentials put them, and those tagged 2 moved as one body. The undoped stacks' and crystalline oxides' values were calculated beforehand in the DFT code, with the same PAW files. A threshold shift is the vacuum step of a blank, which is the same stack with a layer of HfO₂, less this stack's.", "check_against_measurements": "This method missed its check: for six elements, differences between mean shifts were 0.32 V off, where 0.25 was allowed and predicting no change gives 0.44. That supports a large change's direction, and not its size. The other quantities are unchecked. No measured shift was compared for Nb. No measured shift was compared for W.", "limits": "There is no silicon channel, gate metal or fixed charge, and the layer was put at the interface by hand. The potentials have no explicit long-range electrostatics. PET-MAD's energies favour large dipoles more than r²SCAN's do, so it probably exaggerates differences between layers. The slab's free faces can set its gap. The melt's height is fixed by an assumed volume for each oxide, which the added thickness mostly repeats.", "note": "This is one small glass. Its step scatters from glass to glass by 0.6 to 1.2 V, depending on the layer, so only the mean of many is a prediction. A state's shares are as the DFT code divides it among the atoms, and another division would give other shares.", "zero_of_the_shifts": "The blank only adds HfO₂ to HfO₂, which should shift nothing, yet its vacuum step lies 0.26 ± 0.05 V from that of the stack with no layer, for an unknown cause. So the zero of these shifts is unsure by about that much, and those from the blank were mostly more negative than the measured ones. This layer's mean shift is negative from the blank and positive from the stack with no layer, so the calculation doesn't show which way it moves a threshold.", "threshold_shift_of_all_cells_V": {"mean": -0.154, "standard_error": 0.077, "cells": 127, "mean_from_the_stack_with_no_layer": 0.11}, "r2SCAN": {"vacuum_step_hafnia_less_silica_eV": -1.902, "slab_gap_eV": 2.768, "highest_filled_state_shares": {"O": 0.95, "Si": 0.0, "Hf": 0.03, "Nb": 0.01, "W": 0.01}, "lowest_empty_state_shares": {"O": 0.38, "Si": 0.0, "Hf": 0.03, "Nb": 0.07, "W": 0.53}, "threshold_shift_V": 1.135, "largest_force_left_eV_per_angstrom": 0.105, "dopants": {"Nb": {"effective_coordination_number": 3.75, "oxygen_bond_angstrom": 1.862, "share_of_its_oxygens_on_Si": 0.22, "share_of_its_oxygens_on_Hf": 0.11}, "W": {"effective_coordination_number": 4.54, "oxygen_bond_angstrom": 1.832, "share_of_its_oxygens_on_Si": 0.08, "share_of_its_oxygens_on_Hf": 0.48}}, "Si_O_Si_bridges": 45, "oxygens_on_one_Si": 6, "O_O_bonds": 0}, "structure_from_the_learned_potentials": {"cell_angstrom": [10.5, 10.5, 31.0], "elements": "O Si Si O O Si Si O O Si O O O O O O Si Si O O O O O Si O O O O O Si O O Si Si Si O O O O O Si O Si O O Si O Si O O O O O O Si Si Si O Si O Si O O O O O Si Si Si O O O O O Hf O O O O O Hf O Hf O Hf O O O O Hf O O O O O Hf O Hf Hf O Hf O O Hf Hf O O O O Hf O O Hf O O Hf Hf O Hf Hf O Hf Hf O O O Hf O O O O Hf O Hf O O Hf Hf O O O O O O O Nb O W Nb O O O O O O O O O W W O O O O O W O W O O W O O O O", "tags": "1000100101101101111100110000111110100111001011001001100111001011001001112222122121212212112222211222212112121122122112121111112121122112221111111111111111111111111111111111111", "positions_angstrom": [[1.222, 3.184, 10.937], [0.858, 0.258, 6.803], [0.683, 7.931, 6.455], [0.767, 7.976, 8.085], [5.802, 3.272, 12.9], [5.648, 7.048, 6.709], [1.409, 3.101, 6.868], [3.784, 4.863, 13.686], [6.904, 7.275, 5.657], [4.703, 0.96, 10.351], [0.472, 8.627, 12.411], [8.52, 2.298, 8.33], [5.391, 1.017, 11.818], [3.336, 2.316, 13.678], [2.857, 6.079, 8.174], [3.37, 1.839, 10.164], [2.299, 5.595, 13.756], [4.516, 3.435, 13.887], [9.863, 7.208, 10.85], [1.916, 8.731, 10.381], [10.346, 3.455, 6.609], [1.143, 9.414, 5.921], [1.778, 9.765, 15.786], [9.732, 8.746, 11.353], [4.306, 6.373, 6.053], [8.108, 4.556, 7.109], [7.948, 8.412, 7.742], [8.141, 2.042, 5.857], [8.321, 9.08, 12.049], [7.251, 2.415, 9.459], [9.521, 4.677, 11.381], [1.886, 6.33, 10.718], [7.162, 8.026, 12.565], [8.178, 8.204, 6.121], [5.107, 8.537, 10.487], [1.36, 10.481, 8.325], [1.685, 6.778, 5.927], [4.261, 9.898, 10.183], [6.498, 8.978, 9.727], [2.386, 7.072, 13.021], [8.206, 0.493, 6.411], [6.148, 6.028, 7.857], [6.623, 1.955, 12.319], [6.993, 0.261, 7.505], [1.134, 4.738, 13.014], [1.655, 7.684, 11.669], [1.627, 2.932, 8.455], [8.802, 3.104, 6.934], [10.037, 9.608, 10.012], [5.395, 8.51, 7.439], [6.852, 3.969, 9.36], [7.624, 2.196, 11.033], [4.335, 7.148, 10.086], [9.749, 0.4, 6.925], [2.838, 5.842, 6.58], [2.424, 3.118, 9.873], [8.781, 6.028, 10.961], [7.658, 6.544, 12.043], [6.639, 9.308, 8.174], [1.596, 1.596, 6.235], [0.236, 3.807, 12.049], [2.412, 4.269, 6.295], [5.679, 8.328, 11.986], [5.859, 1.527, 9.317], [9.667, 7.594, 5.931], [8.064, 9.692, 5.416], [3.157, 6.029, 9.756], [0.899, 9.18, 9.176], [7.376, 5.182, 8.426], [8.27, 6.025, 9.433], [7.493, 1.28, 13.478], [3.413, 4.426, 9.985], [4.652, 6.631, 23.773], [4.322, 8.38, 25.584], [3.173, 10.131, 25.158], [7.131, 4.881, 25.537], [5.995, 4.889, 21.918], [9.575, 8.384, 25.581], [7.173, 10.134, 23.578], [10.4, 3.897, 17.104], [0.51, 1.381, 24.051], [0.844, 4.917, 21.916], [5.766, 4.88, 24.059], [1.237, 6.751, 20.059], [3.176, 3.13, 25.155], [1.878, 4.886, 25.534], [8.719, 3.813, 19.22], [7.179, 6.625, 23.576], [10.3, 9.136, 17.902], [7.378, 10.212, 21.415], [4.649, 3.131, 23.765], [4.648, 10.134, 23.773], [9.901, 6.634, 23.768], [1.877, 1.381, 25.524], [9.574, 4.886, 25.584], [2.334, 10.036, 21.53], [3.417, 8.423, 21.958], [8.429, 6.631, 25.161], [5.764, 1.383, 24.063], [9.572, 1.377, 25.579], [8.428, 3.132, 25.166], [6.042, 1.327, 21.899], [1.924, 3.135, 23.571], [2.112, 3.182, 21.415], [4.8, 4.711, 20.067], [7.18, 3.131, 23.58], [10.119, 6.267, 18.354], [9.9, 3.135, 23.776], [0.596, 3.134, 20.063], [10.231, 1.165, 20.204], [9.894, 10.131, 23.763], [7.133, 8.381, 25.53], [10.165, 5.132, 20.19], [1.924, 10.128, 23.571], [1.928, 6.63, 23.571], [7.402, 3.202, 21.465], [7.395, 6.494, 21.476], [4.318, 1.385, 25.584], [9.32, 1.486, 14.253], [3.176, 6.63, 25.159], [3.535, 3.099, 19.888], [4.727, 1.41, 20.211], [2.425, 6.785, 21.609], [9.089, 9.797, 20.473], [8.642, 4.764, 21.616], [9.122, 7.018, 20.673], [0.515, 4.885, 24.057], [3.363, 4.996, 21.469], [1.881, 8.383, 25.528], [3.958, 0.818, 15.673], [0.802, 8.467, 21.884], [8.428, 10.13, 25.16], [7.13, 1.385, 25.539], [10.446, 8.332, 19.876], [6.56, 8.351, 21.765], [4.321, 4.877, 25.578], [0.514, 8.384, 24.053], [5.762, 8.382, 24.059], [7.771, 4.988, 17.142], [3.3, 1.37, 21.644], [2.191, 5.316, 18.028], [8.545, 1.585, 21.271], [0.792, 1.358, 21.933], [6.038, 3.058, 20.007], [5.984, 6.923, 16.293], [5.768, 8.717, 15.535], [10.002, 2.618, 12.829], [2.537, 0.795, 14.461], [0.845, 5.583, 16.986], [0.117, 7.377, 15.873], [2.569, 10.271, 13.106], [4.334, 8.738, 14.652], [1.867, 5.612, 15.305], [6.716, 5.714, 19.701], [1.091, 10.168, 19.901], [7.052, 8.244, 14.167], [4.641, 1.462, 18.077], [3.814, 9.962, 19.91], [5.061, 8.717, 19.149], [8.818, 3.024, 17.537], [4.586, 8.897, 17.475], [4.37, 7.163, 19.782], [5.06, 4.992, 17.975], [9.485, 1.51, 18.217], [6.687, 7.867, 18.59], [0.164, 9.111, 16.158], [6.961, 2.42, 17.345], [5.481, 1.63, 16.547], [0.906, 1.47, 14.745], [6.358, 0.08, 16.111], [6.508, 6.013, 17.796], [6.223, 10.242, 19.752], [5.121, 3.102, 15.413], [9.482, 10.055, 15.186], [8.79, 2.648, 15.671]]}, "structure_after_r2SCAN": {"cell_angstrom": [10.5, 10.5, 31.0], "elements": "O Si Si O O Si Si O O Si O O O O O O Si Si O O O O O Si O O O O O Si O O Si Si Si O O O O O Si O Si O O Si O Si O O O O O O Si Si Si O Si O Si O O O O O Si Si Si O O O O O Hf O O O O O Hf O Hf O Hf O O O O Hf O O O O O Hf O Hf Hf O Hf O O Hf Hf O O O O Hf O O Hf O O Hf Hf O Hf Hf O Hf Hf O O O Hf O O O O Hf O Hf O O Hf Hf O O O O O O O Nb O W Nb O O O O O O O O O W W O O O O O W O W O O W O O O O", "tags": "1000100101101101111100110000111110100111001011001001100111001011001001112222122121212212112222211222212112121122122112121111112121122112221111111111111111111111111111111111111", "positions_angstrom": [[1.28, 3.229, 10.946], [0.858, 0.258, 6.803], [0.683, 7.931, 6.455], [0.767, 7.976, 8.085], [5.955, 3.41, 12.799], [5.648, 7.048, 6.709], [1.409, 3.101, 6.868], [3.967, 5.042, 13.563], [6.904, 7.275, 5.657], [4.75, 0.996, 10.415], [0.503, 8.618, 12.387], [8.52, 2.298, 8.33], [5.481, 1.091, 11.868], [3.511, 2.5, 13.609], [2.857, 6.079, 8.174], [3.418, 1.872, 10.186], [2.474, 5.737, 13.679], [4.69, 3.619, 13.796], [9.855, 7.307, 10.738], [1.96, 8.778, 10.355], [10.346, 3.455, 6.609], [1.143, 9.414, 5.921], [2.031, 9.943, 15.704], [9.767, 8.805, 11.328], [4.306, 6.373, 6.053], [8.108, 4.556, 7.109], [7.948, 8.412, 7.742], [8.141, 2.042, 5.857], [8.356, 9.172, 11.999], [7.28, 2.424, 9.461], [9.64, 4.805, 11.375], [1.887, 6.373, 10.701], [7.235, 8.103, 12.55], [8.178, 8.204, 6.121], [5.124, 8.551, 10.519], [1.36, 10.481, 8.325], [1.685, 6.778, 5.927], [4.303, 9.934, 10.281], [6.498, 8.976, 9.725], [2.548, 7.212, 12.947], [8.206, 0.493, 6.411], [6.148, 6.028, 7.857], [6.733, 2.04, 12.307], [6.993, 0.261, 7.505], [1.292, 4.867, 12.98], [1.721, 7.746, 11.632], [1.627, 2.932, 8.455], [8.802, 3.104, 6.934], [10.08, 9.693, 10.016], [5.395, 8.51, 7.439], [6.852, 3.969, 9.36], [7.724, 2.219, 11.015], [4.342, 7.172, 10.101], [9.749, 0.4, 6.925], [2.838, 5.842, 6.58], [2.458, 3.133, 9.859], [8.827, 6.102, 10.936], [7.746, 6.619, 12.064], [6.639, 9.308, 8.174], [1.596, 1.596, 6.235], [0.351, 3.946, 12.042], [2.412, 4.269, 6.295], [5.731, 8.333, 12.006], [5.9, 1.523, 9.358], [9.667, 7.594, 5.931], [8.064, 9.692, 5.416], [3.166, 6.051, 9.752], [0.899, 9.18, 9.176], [7.376, 5.182, 8.426], [8.264, 6.022, 9.436], [7.604, 1.425, 13.504], [3.434, 4.451, 9.979], [5.057, 6.978, 23.703], [4.727, 8.727, 25.514], [3.579, 10.478, 25.088], [7.536, 5.228, 25.468], [6.373, 5.228, 21.848], [9.98, 8.731, 25.512], [7.579, 10.481, 23.509], [10.604, 4.121, 17.07], [0.915, 1.728, 23.982], [1.216, 5.274, 21.832], [6.172, 5.227, 23.99], [1.594, 7.115, 19.952], [3.582, 3.477, 25.086], [2.284, 5.233, 25.464], [8.971, 4.043, 19.247], [7.585, 6.972, 23.507], [10.615, 9.391, 17.849], [7.724, 10.564, 21.346], [5.055, 3.478, 23.695], [5.053, 10.48, 23.704], [10.306, 6.981, 23.699], [2.282, 1.728, 25.454], [9.98, 5.233, 25.515], [2.7, 10.383, 21.457], [3.774, 8.769, 21.902], [8.835, 6.978, 25.092], [6.17, 1.73, 23.993], [9.978, 1.724, 25.51], [8.833, 3.479, 25.097], [6.408, 1.671, 21.828], [2.329, 3.482, 23.502], [2.46, 3.523, 21.342], [5.144, 5.044, 20.031], [7.585, 3.478, 23.51], [10.388, 6.469, 18.296], [10.305, 3.482, 23.706], [0.938, 3.462, 19.996], [10.565, 1.498, 20.154], [10.299, 10.478, 23.693], [7.538, 8.728, 25.46], [10.497, 5.441, 20.124], [2.329, 10.475, 23.501], [2.334, 6.977, 23.502], [7.784, 3.55, 21.347], [7.756, 6.845, 21.407], [4.724, 1.732, 25.514], [9.456, 1.615, 14.234], [3.582, 6.977, 25.09], [3.872, 3.444, 19.842], [5.069, 1.746, 20.151], [2.786, 7.134, 21.517], [9.439, 10.139, 20.431], [9.002, 5.127, 21.568], [9.475, 7.36, 20.605], [0.92, 5.232, 23.987], [3.721, 5.337, 21.428], [2.286, 8.73, 25.459], [4.136, 1.094, 15.65], [1.176, 8.803, 21.821], [8.833, 10.477, 25.09], [7.536, 1.732, 25.469], [10.801, 8.681, 19.839], [6.915, 8.696, 21.713], [4.726, 5.224, 25.509], [0.919, 8.732, 23.984], [6.168, 8.729, 23.99], [8.055, 5.236, 17.086], [3.664, 1.71, 21.59], [2.437, 5.515, 17.982], [8.907, 1.911, 21.253], [1.164, 1.702, 21.866], [6.364, 3.387, 19.944], [6.266, 7.211, 16.276], [5.987, 8.995, 15.504], [10.083, 2.807, 12.865], [2.724, 0.974, 14.39], [1.103, 5.78, 16.933], [0.379, 7.563, 15.829], [2.742, 10.446, 13.038], [4.542, 9.019, 14.639], [2.096, 5.759, 15.239], [7.071, 6.039, 19.632], [1.432, 10.517, 19.837], [7.201, 8.41, 14.142], [4.858, 1.777, 18.032], [4.165, 10.292, 19.864], [5.404, 9.031, 19.105], [9.023, 3.276, 17.516], [4.853, 9.173, 17.448], [4.708, 7.48, 19.771], [5.354, 5.302, 17.942], [9.699, 1.77, 18.214], [7.003, 8.189, 18.536], [0.421, 9.298, 16.099], [7.162, 2.716, 17.284], [5.667, 1.9, 16.48], [1.083, 1.613, 14.643], [6.566, 0.355, 16.06], [6.814, 6.298, 17.748], [6.568, 10.572, 19.681], [5.31, 3.356, 15.325], [9.684, 10.189, 15.151], [9.048, 2.773, 15.684]]}, "run_times": ["melt and quench of 2 cells with the learned potential PET-MAD, 64 runs (175 atoms): 2,221 to 6,387 s each on 4 vCPUs (AMD EPYC, Intel Xeon).", "r²SCAN relaxation, 128 runs (175 atoms): 112 to 1,471 s each on 16 vCPUs (AMD EPYC, Intel Xeon).", "HSE06 single point, 4 runs (175 atoms): 628 to 1,194 s each on 16 vCPUs (AMD EPYC, Intel Xeon)."]}